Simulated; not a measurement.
{"formula": "Sm2Mn3Sb4S12", "space_group": "P-1", "property": "a calculation that gave no result", "of": "a U for most anions' p and metals' d shells, and the gap", "method": {"name": "ACBN0, starting from the crystal as relaxed in r²SCAN", "program": "Octopus 16.4", "in_general": "ACBN0 gives most anions' p shells and most metals' filled or filling d shells a U, from their Hartree–Fock energy, self-consistently in PBEsol without spin–orbit coupling. Its orbitals aren't orthogonalised, which can change gaps by 1 eV. A magnet starts from its ground state's order, and its orbitals' states aren't searched. On 67 crystals, four magnetic, our tests missed measured gaps by 0.5 eV on average, and by up to 2.4. Our own scripts read the gaps from them.", "caveats": ["Our PAW files hold the 4f electrons of Sm in the core, as those of a trivalent ion, so its 4f moments and levels are left out unless a method treats that shell by name."]}, "notes": ["Its times may leave out other runs that it had begun."], "structure": {"cell": {"a": 3.877, "b": 10.202, "c": 12.133, "alpha": 93.6, "beta": 98.51, "gamma": 100.7}, "sites": [["Sm", "2i", 0.1135, 0.3455, 0.8622], ["Mn", "1a", 0, 0, 0], ["Mn", "2i", 0.2229, 0.9937, 0.3822], ["Sb", "2i", 0.2829, 0.7349, 0.8201], ["Sb", "2i", 0.493, 0.3351, 0.5523], ["S", "2i", 0.0832, 0.4712, 0.6526], ["S", "2i", 0.1373, 0.0857, 0.1964], ["S", "2i", 0.187, 0.862, 0.544], ["S", "2i", 0.2677, 0.443, 0.1018], ["S", "2i", 0.4174, 0.8187, 0.024], ["S", "2i", 0.478, 0.1967, 0.7123]], "relaxed_in": "r²SCAN", "starting_structure": "a measured one from the Crystallography Open Database"}, "notes_on_the_results": {"notes": ["It was stopped before it finished."]}, "run_times": {"this_calculation": ["Octopus, PBEsol ACBN0 self-consistent DFT+U ground state, unfinished (42 atoms, 2×2×2 k-mesh, 46×60×72 real-space grid, spin-polarised): 50 s on 60 vCPUs (Intel Xeon)."]}}